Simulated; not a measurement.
{"formula": "TiV2Sn", "space_group": "P4_2/mmc", "property": "Bader charges", "method": {"name": "r²SCAN, with Bader's analysis of the density", "program": "our DFT code", "known_error": "In our tests on over 100 crystals, our DFT code's and VASP's mean charges of an element differed by 0.01 e in the median, and by about 0.3 e at most, in perchlorates, where our DFT code's match a calculation with all the electrons."}, "notes": ["A Bader charge is not an oxidation state: in a salt it's usually smaller, and in an alloy it also counts how the atoms share the space.", "Our own script averages the atoms' charges, and gives any maximum of the density on a bond between two like atoms of a non-metal or metalloid to those atoms.", "Electrons between the atoms, as in an electride, count as an atom's unless the density has a maximum there.", "The values leave out spin–orbit coupling.", "The remaining notes are on the crystal's structure and ground state.", "r²SCAN can give a metal moments that are too large, or that the real one lacks, and can choose the wrong order.", "r²SCAN's large moments on V made several metals' volumes over 5% too large in our tests."], "caution": "The crystal's structure or ground state is in some doubt; see the notes after the results.", "values": {"mean_charges_e": {"Ti": 0.83, "V": 0.31, "Sn": -1.44}, "mean_basin_volumes_Å3": {"Ti": 12.5, "V": 14.6, "Sn": 25.4}}, "structure": {"cell": {"a": 5.107, "c": 5.141}, "sites": [["Ti", "2e", 0, 0, 0.25], ["V", "4k", 0.2436, 0.5, 0.5], ["Sn", "2c", 0, 0.5, 0]], "relaxed_in": "r²SCAN", "starting_structure": "a calculated one from the Open Quantum Materials Database"}, "ground_state": {"method": "r²SCAN", "program": "our DFT code", "energy_above_hull_meV_per_atom": 118, "magnetic_order": "antiferromagnetic"}, "notes_on_the_results": {"notes": ["The remaining notes are on the crystal's structure and ground state.", "The crystal lies 118 meV per atom above another structure of this formula, one from our own calculations in space group Fm-3m.", "In its magnetic order, a distortion strains the crystal by up to 1.6% and shifts atoms by up to 0.08 Å, which is averaged out in the structure that is given."]}, "run_times": {"this_property": ["Our DFT code, r²SCAN single point with Bader charges (8 atoms, 640 k-points, spin-polarised): 59 s on 16 vCPUs (Intel Xeon)."]}}